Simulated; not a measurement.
{"formula": "InAlSnF6", "space_group": "Cm", "property": "second-order optical susceptibility", "method": {"name": "r²SCAN perturbation theory to third order, for the electrons at low frequency with the ions held, on the structure from r²SCAN+rVV10", "program": "The DFT code, with our own scripts for the figures over directions", "known_error": "In our tests on 17 crystals with gaps over 1.5 eV in r²SCAN, a main entry was typically 15% from the one measured with infrared light and at worst 3 times it, in NaNO₂, and small entries were far rougher."}, "notes": ["The response has local fields but no excitons, and keeps r²SCAN's own gap, which is about 4.0 eV on its k-mesh, though a mesh can miss the band edges.", "d is half of χ⁽²⁾, in Voigt's notation with x, y and z along a, b and c. Symmetry, and Kleinman's at low frequency, gives the entries that aren't listed, and all change sign in the inverted crystal.", "A powder's d is Kurtz and Perry's root mean square over orientations, which ignores phase matching. The largest d is a size, without its sign.", "Where a cation has a lone pair, as Pb, Bi and Sn can, r²SCAN can greatly overstate the polar distortion, as it did in PbTiO₃ and Sn₂P₂S₆.", "The values leave out spin–orbit coupling.", "The remaining notes are on the crystal's structure and ground state.", "The gap of a halide in r²SCAN+rVV10 is typically 25 to 35% too narrow, by our tests."], "structure": {"cell": {"a": 9.117, "b": 6.019, "c": 4.92, "beta": 90.42}, "sites": [["In", "2a", 0, 0, 0], ["Al", "2a", 0.3351, 0, 0.4335], ["Sn", "2a", 0.6603, 0, 0.5322], ["F", "2a", 0.2013, 0, 0.6907], ["F", "2a", 0.4958, 0, 0.2008], ["F", "4b", 0.2395, 0.2162, 0.2507], ["F", "4b", 0.4477, 0.2078, 0.6101]], "relaxed_in": "r²SCAN+rVV10", "starting_structure": "a calculated one from the Alexandria database"}, "values": {"powder_d_pm_per_V": 2.34, "largest_d_with_pump_and_harmonic_polarised_alike_pm_per_V": 4.48, "light_polarised_for_that_d": "at θ = 41° from z and φ = 180° from x", "d_pm_per_V": {"d11": 3.43, "d33": -2.1, "d13": 2.06, "d12": -0.96, "d31": -0.31, "d32": -0.07}, "refractive_indices_for_light_polarised": {"at θ = 12° from z and φ = 180° from x": 1.724, "along b": 1.743, "at θ = 78° from z and φ = 0° from x": 1.797}, "miller_ratio_pm_per_V": 0.26}, "ground_state": {"method": "r²SCAN+rVV10", "program": "dft", "energy_above_hull_meV_per_atom": 93, "magnetic_order": "none"}, "notes_on_the_results": {"notes": ["Miller's ratio is the powder's d over the cube of the mean linear susceptibility. The run bounds its own numerical error at 0.05 pm/V in an entry of d.", "The remaining notes are on the crystal's structure and ground state.", "The crystal's relaxation began in space group P1 with 9 atoms in the primitive cell, and ended within 0.03 Å of the higher symmetry of space group Cm."]}, "run_times": {"this_property": ["r²SCAN DFPT Raman tensors and χ⁽²⁾ with their ground state (9 atoms, 36 k-points, 6×6×6 k-mesh for the field's response in a reduced basis): 15 min on 16 vCPUs (Intel Xeon)."]}}